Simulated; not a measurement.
{"material": "amorphous Ge₄₄As₂₀Te₃₆", "family": "selector and phase-change alloys", "design": {"base": "Ge", "second": "As", "second_percent": 20, "third": "Te", "third_percent": 36, "fourth": null, "fourth_percent": 0}, "nominal_atomic_percent": {"As": 20.0, "Ge": 44.0, "Te": 36.0}, "method": "One cell of this glass, which learned potentials quenched from the melt and DFT then relaxed. One cell's values scatter about the glass's. The melts were cooled under a load, which was chosen to bring six trial glasses near their measured densities. So fast a quench leaves more disorder than a real glass has, and the composition may really crystallise or unmix. VASP then calculated the cells in r²SCAN+rVV10 at one k-point, without spin. A cell counts as relaxed if no force is over 0.15 eV/Å. A learned potential proposes how the ions follow a strain or a field, and directions in which it slides are pinned. That can leave one cell's modulus a fifth too high. The moduli are Voigt's averages, an upper bound. Neighbours are counted within 0.4 Å of the sum of their covalent radii but not across four-membered rings, and their means are over the atoms. The mean bond length averages each kind of bond's median. The formation energy is from the elements' crystals and molecules, whose runs had their own cutoff and k-meshes, with no correction. The electrons' responses are plain r²SCAN's. The spectrum is of independent electrons on a finer mesh, with the empty bands raised by HSE06's shift. Tauc's line is fitted where α is 100,000 to 400,000 per cm. The index is at 1550 nm, from that spectrum alone. The index leaves out the defects' absorption, below the Tauc gap or under 0.25 eV in r²SCAN. A nearly gapless cell's index can be a fifth from the others'.", "check_against_measurements": {"summary": "Against measurements on chalcogenide films and glasses, this method's mean error, and its root-mean-square error in a change, were: density 3% low and 4% (32 cases, and 1 with no value); Young's modulus 14% low and 20% (32 cases); index 7% high and 11% (18 cases); dielectric constant κ 4% high and 24% (8 cases, and 2 with no value); Tauc gap 22% low and 29% (27 cases). Over amorphous materials of all sorts, they were 1% high and 2% for 50 bond lengths, and 1% high and 13% for 53 coordination numbers. Between like materials the Tauc gap did no better than predicting no change. There were too few cases to judge dielectric constant κ. No formation energy or thermal conductivity was compared.", "properties": {"density": {"bar": "met", "least_change_taken_as_resolved": "10%"}, "Young's modulus": {"bar": "missed, with an error in a change of 20%, against a bar of 13% and 44% for predicting no change", "least_change_taken_as_resolved": "22%"}, "refractive index": {"bar": "missed, with an error in a change of 11%, against a bar of 3.5% and 22% for predicting no change", "least_change_taken_as_resolved": "13%"}, "mean bond length": {"bar": "missed, with an error in a change of 2.7% among films, against a bar of 2% and 22% for predicting no change", "least_change_taken_as_resolved": "4%"}, "mean coordination number": {"bar": "missed, with an error in a change of 13% (15% among films), against a bar of 10% and 69% for predicting no change", "least_change_taken_as_resolved": "17%"}}, "failed": {"Tauc gap, between like materials": "an error in a change of 29%, against a bar of 9% and 24% for predicting no change"}}, "atoms_in_the_cell": {"As": 20, "Ge": 44, "Te": 36}, "density_g_per_cm3": 5.298, "youngs_modulus_gpa": 35.416, "mean_coordination": 3.06, "mean_bond_length_angstrom": 2.587, "formation_energy_ev_per_atom": 0.089, "bulk_modulus_gpa": 24.061, "shear_modulus_gpa": 14.113, "failures": [], "structure_from_the_learned_potential": {"cubic_cell_side_angstrom": 14.254, "positions_angstrom": {"As": [[12.211, 3.545, 4.145], [1.048, 0.143, 10.249], [5.063, 7.352, 5.064], [1.513, 3.561, 11.183], [8.437, 12.881, 9.39], [5.083, 11.397, 4.878], [2.206, 11.788, 2.119], [1.991, 9.435, 2.914], [13.836, 1.971, 11.019], [13.685, 14.051, 14.105], [13.784, 12.487, 7.195], [13.516, 10.18, 14.085], [10.494, 9.995, 11.579], [1.78, 12.937, 4.323], [14.167, 0.217, 3.964], [3.026, 1.595, 10.67], [7.485, 12.696, 13.002], [10.176, 8.385, 1.165], [5.84, 10.694, 7.134], [4.444, 9.162, 8.518]], "Ge": [[0.086, 5.31, 6.364], [1.792, 3.38, 13.684], [7.855, 7.735, 12.66], [7.837, 12.069, 1.263], [6.263, 7.498, 0.379], [1.377, 1.723, 2.847], [3.976, 5.132, 4.613], [9.326, 1.516, 9.634], [5.137, 3.551, 3.072], [3.975, 6.523, 0.151], [3.8, 4.16, 0.904], [1.056, 13.196, 12.406], [0.108, 11.356, 5.048], [1.293, 9.508, 6.215], [11.062, 10.329, 14.007], [9.267, 5.151, 1.829], [7.294, 1.769, 0.523], [9.494, 11.781, 7.466], [3.3, 8.052, 6.637], [2.156, 8.135, 0.754], [10.421, 4.381, 7.334], [5.091, 11.799, 12.777], [6.055, 12.818, 8.573], [8.398, 11.281, 11.274], [14.018, 7.533, 0.194], [13.477, 2.433, 8.662], [10.912, 5.631, 3.619], [6.117, 7.332, 9.009], [0.171, 3.886, 2.815], [14.122, 12.055, 1.323], [0.298, 10.832, 11.937], [7.475, 11.658, 3.904], [8.165, 9.846, 6.898], [10.358, 2.378, 5.795], [4.399, 9.31, 3.62], [6.831, 4.143, 10.066], [8.133, 0.767, 12.704], [3.329, 2.037, 8.166], [1.505, 8.813, 10.844], [8.882, 2.77, 2.134], [11.888, 11.187, 8.141], [3.812, 4.253, 7.0], [1.364, 1.188, 0.461], [6.242, 6.268, 11.269]], "Te": [[10.276, 6.17, 13.929], [9.87, 6.461, 5.876], [2.16, 6.054, 8.066], [6.171, 14.122, 1.851], [10.483, 12.685, 0.836], [11.523, 0.904, 7.797], [12.412, 11.545, 3.292], [6.304, 9.708, 11.416], [5.672, 9.87, 1.354], [3.683, 6.22, 11.792], [8.612, 8.069, 8.699], [12.377, 8.661, 8.721], [6.552, 1.536, 10.724], [1.034, 1.977, 6.785], [6.288, 5.044, 7.518], [3.288, 14.057, 13.614], [12.254, 7.736, 2.728], [13.348, 7.989, 6.194], [3.619, 1.602, 4.124], [1.624, 5.928, 3.677], [13.863, 4.562, 0.336], [9.448, 4.416, 9.831], [5.328, 0.62, 7.056], [11.285, 1.736, 2.392], [1.408, 11.065, 8.305], [11.92, 12.052, 10.644], [12.715, 4.959, 8.635], [7.644, 2.823, 4.403], [8.739, 13.406, 5.601], [5.854, 3.599, 13.613], [4.177, 12.638, 10.334], [2.703, 9.867, 13.103], [7.056, 6.274, 2.545], [8.561, 9.31, 4.448], [13.978, 7.076, 11.827], [10.54, 1.261, 12.044]]}}, "structure_relaxed_by_dft": {"cubic_cell_side_angstrom": 14.278, "positions_angstrom": {"As": [[12.441, 3.732, 3.913], [0.937, 0.082, 10.332], [4.963, 7.344, 5.087], [1.749, 3.493, 11.22], [8.366, 12.91, 9.449], [4.772, 11.375, 5.144], [2.211, 11.818, 2.041], [1.966, 9.491, 2.834], [13.962, 2.07, 11.126], [13.821, 14.153, 14.229], [13.755, 12.604, 7.088], [13.606, 10.164, 14.094], [10.513, 10.1, 11.508], [1.81, 12.987, 4.249], [14.217, 0.261, 3.872], [3.07, 1.379, 10.636], [7.356, 12.894, 12.923], [10.02, 8.41, 0.948], [5.748, 10.621, 7.298], [4.371, 9.047, 8.642]], "Ge": [[14.231, 5.366, 6.326], [2.03, 3.262, 13.686], [7.869, 7.668, 12.672], [8.013, 11.739, 0.735], [6.304, 7.458, 0.433], [1.502, 1.786, 2.952], [3.927, 5.147, 4.442], [9.275, 1.495, 9.776], [5.25, 3.62, 2.867], [3.945, 6.638, 0.168], [3.988, 4.241, 0.725], [1.101, 13.249, 12.504], [0.116, 11.405, 4.993], [1.316, 9.611, 6.261], [11.179, 10.265, 13.904], [9.28, 5.009, 1.83], [6.923, 1.812, 0.861], [9.458, 11.755, 7.562], [3.236, 8.033, 6.69], [2.047, 8.217, 0.636], [10.464, 4.281, 7.161], [5.036, 11.67, 13.015], [5.955, 12.8, 8.703], [8.349, 11.342, 11.339], [13.877, 7.553, 0.249], [13.483, 2.442, 8.759], [10.961, 5.699, 3.5], [6.116, 7.291, 9.089], [0.33, 3.967, 2.693], [14.141, 12.069, 1.309], [0.328, 10.923, 11.967], [7.123, 11.854, 4.337], [8.104, 9.834, 6.903], [10.796, 2.221, 5.607], [4.347, 9.313, 3.644], [6.813, 4.096, 9.987], [7.933, 0.999, 12.958], [3.225, 1.969, 8.134], [1.184, 8.899, 10.665], [8.965, 2.593, 2.172], [11.896, 11.313, 8.206], [3.733, 4.157, 6.852], [1.574, 1.153, 0.575], [6.273, 6.123, 11.374]], "Te": [[10.38, 6.079, 13.977], [10.076, 6.507, 5.836], [2.107, 5.989, 7.996], [6.68, 13.464, 2.313], [10.577, 12.566, 0.682], [11.468, 0.863, 8.189], [12.432, 11.581, 3.266], [6.333, 9.645, 11.493], [5.786, 9.836, 1.474], [3.723, 6.322, 11.818], [8.58, 8.041, 8.677], [12.411, 8.762, 8.777], [6.363, 1.618, 10.821], [0.901, 1.796, 6.808], [6.206, 5.024, 7.495], [3.489, 14.214, 13.502], [11.806, 8.116, 2.903], [13.38, 8.07, 6.223], [3.904, 1.549, 3.934], [1.549, 6.067, 3.712], [14.099, 4.524, 0.2], [9.446, 4.366, 9.688], [5.177, 0.455, 7.048], [11.501, 1.873, 2.212], [1.508, 11.415, 8.205], [11.864, 12.246, 10.703], [12.662, 4.955, 8.635], [8.257, 2.79, 4.702], [8.793, 13.421, 5.681], [6.289, 4.033, 13.723], [4.108, 12.482, 10.492], [2.705, 9.769, 12.851], [7.259, 6.404, 2.645], [8.224, 9.474, 4.347], [13.862, 7.152, 11.868], [10.376, 1.402, 12.228]]}}, "run_times": ["melt and quench on a learned NEP in LAMMPS, and an anneal on PET-MAD-S 1.6, 6 runs (100 atoms): 847 to 887 s each on 4 vCPUs (AMD EPYC).", "r²SCAN+rVV10 relaxation in VASP, 6 runs (100 atoms): 517 to 940 s each on 16 vCPUs (AMD EPYC, Intel Xeon).", "r²SCAN response to a field in VASP, 2 runs (100 atoms): 2,679 to 3,767 s each on 16 vCPUs (AMD EPYC).", "r²SCAN+rVV10 force constants in VASP, 2 runs (100 atoms): 417 to 555 s each on 16 vCPUs (AMD EPYC).", "r²SCAN+rVV10 elastic constants in VASP, 6 runs (100 atoms): 581 to 1,498 s each on 16 vCPUs (AMD EPYC, Intel Xeon).", "HSE06 levels in VASP, 4 runs (100 atoms): 205 to 303 s each on 16 vCPUs (AMD EPYC).", "r²SCAN optical spectrum in VASP, 4 runs (100 atoms): 455 to 740 s each on 16 vCPUs (AMD EPYC).", "r²SCAN response to a field in VASP, with no result, 2 runs: 71 to 94 s each on 16 vCPUs (AMD EPYC)."]}